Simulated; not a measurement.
{"formula": "YMo2SbO9", "space_group": "C2/c", "property": "point defect", "of": {"defect": "Sb on Mo's site", "site": ["Mo", "8f", 0.1533, 0.1067, 0.0267]}, "method": {"name": "r²SCAN supercell at one k-point, searched from several starting structures in PBEsol, corrected for its size, and set against HSE06's band edges", "program": "VASP 6.6.1, with our DFT code for the band edges and the permittivity, and pydefect 0.10.1 for the correction"}, "notes": ["Charges from +1 to −1 were calculated, in a supercell of 52 atoms whose images lie 9.6 Å apart. There, at one mean-value k-point, away from Γ, VASP relaxed eleven defect structures with PBEsol, and then, with r²SCAN, the best at each charge that the defect held. A relaxation stops, often at its first step in the second functional, once it is predicted to gain under 4 meV more in the first or 8 meV in the second, and that gain is counted. One that runs out of steps may have up to 50 meV left. The size correction (after Kumagai and Oba) uses a static permittivity of 9.2 to 13.6 by axis. Of two sites it is on the one that is lowest at a charge of −1, by 0.09 eV in PBEsol. Its other charges were started only there, and on another site its levels may differ.", "Only the nearest neighbours are listed, so longer bonds may be left out.", "The remaining notes are on the crystal's structure and ground state.", "In a wide-gap oxide of Ti, V, Nb, Ta, Mo or W, the gap in r²SCAN is typically 0 to 15% below the measured edge of absorption, by our tests."], "caution": "Some of these results are doubtful; see the notes after them.", "values": {"stable_charges": null, "transition_levels": null, "formation_energy_with_fermi_level_at_valence_band_top_eV": null, "formation_energy_with_fermi_level_in_mid_gap_eV": null}, "structure": {"cell": {"a": 12.914, "b": 14.119, "c": 10.712, "beta": 123.86}, "sites": [["Y", "4e", 0, 0.1258, 0.25], ["Y", "4e", 0, 0.6714, 0.25], ["Mo", "8f", 0.1533, 0.1067, 0.0267], ["Mo", "8f", 0.2464, 0.1879, 0.6957], ["Sb", "8f", 0.135, 0.4822, 0.5343], ["O", "8f", 0.0182, 0.4416, 0.6011], ["O", "8f", 0.0806, 0.0147, 0.899], ["O", "8f", 0.0831, 0.2141, 0.9341], ["O", "8f", 0.1176, 0.263, 0.2729], ["O", "8f", 0.1343, 0.0883, 0.176], ["O", "8f", 0.1402, 0.1648, 0.5046], ["O", "8f", 0.1791, 0.269, 0.7549], ["O", "8f", 0.1876, 0.4085, 0.9231], ["O", "8f", 0.2133, 0.4232, 0.2013]], "relaxed_in": "r²SCAN", "starting_structure": "a calculated one from the Materials Project"}, "ground_state": {"method": "r²SCAN", "program": "our DFT code", "energy_above_hull_meV_per_atom": 0, "magnetic_order": "none"}, "notes_on_the_results": {"notes": ["The band edges are HSE06's, by our DFT code, 4.2 eV apart. Aligned by the mean electrostatic potential, HSE06's valence-band top lies 0.44 eV below r²SCAN's, and its conduction-band bottom 0.36 eV above r²SCAN's, whose gap is 3.43 eV with the supercell's settings. These values leave out spin–orbit coupling, which hardly changes the ground state's gap. Unless it is said below, a deep level stays put while those edges move, so its depth changes by that edge's shift.", "The defect's levels aren't settled, since at a charge of +1 the whole cell rearranged. Started from the same rearrangement, the perfect supercell gains nothing that matters in PBEsol, so the rearrangement is the defect's own, and reaches too far for this cell.", "The study goes on without counting those runs of the defect, so none of the numbers below is settled. As the Fermi level rises through the gap, the defect's charge goes from 0 to −1. (0/−1) lies 1.37 eV above the valence-band top and 2.85 eV below the conduction-band bottom: its hole traps itself on a single O (one with 1 Sb and 1 Y neighbours). That comes from the closed shell's own orbital, counted from the band edge, which avoids the self-interaction that spreads such a carrier. This level moves with that edge, so HSE06's shift is no part of its depth. A missing state could only deepen the acceptor level.", "At a charge of −1, it has 4 O at 1.86 to 1.91 Å, where Mo had 4 O at 1.73 to 1.82 Å. At a charge of 0 the defect has the trapped hole. 81% of its orbital is on one O. The O's bond to Sb, of 1.86 Å, lengthens by 0.11 Å, and its bond to Y, of 2.20 Å, lengthens by 0.28 Å. The O moves 0.29 Å relative to those neighbours. A bond forms between one O and one Sb, which close from 2.77 to 2.25 Å.", "Formation energy, not settled: 2.17 eV with the Fermi level in mid-gap (2.91 eV at the valence-band top and 0.05 eV at the conduction-band bottom), under the conditions of growth that favour the defect most, with chemical potentials, counted from the elements at 0 K, of −0.75 eV for Sb and −2.95 eV for Mo, in equilibrium with solid Y₂Mo₃O₁₂ (structure by analogy) and solid SbO₂ from the Materials Project. Under the conditions that favour it least, it costs 0.55 eV more.", "At a charge of 0 the defect can capture an electron from the conduction-band bottom, which frees 2.85 eV. Its luminescence isn't settled, since its levels aren't, so these numbers are only for information. The atoms then move, by 4.8 amu^½ Å in mass-weighted distance, and give 1.35 eV to phonons, so the emission peaks at 1.50 eV. Of that relaxation, 0.38 eV is the correction for the cell's size, mostly for the ions' polarisation beyond it. The motion and its forces are only those within the cell. By the forces that set off that motion, the phonons' mean energy is 43 meV, and so the Huang–Rhys factor is 31. That makes the band 0.57 eV wide at half its height in the cold, and 0.69 eV at 300 K. The two states' parabolas cross 0.42 eV up, which is the classical barrier to capture without light. Any error in HSE06's gap passes into these energies.", "At a charge of +1 at least one starting structure didn't settle, or rearranged the whole cell, and is left out.", "These further numbers aren't settled. Another state at a charge of +1 isn't counted, since the whole cell rearranged. If it is counted, then by r²SCAN's own states, at +1, 0 and −1, without the trapped one, (+1/−1) lies 1.08 eV above the valence-band top."], "on_the_method": {"known_error": "This sort of defect wasn't checked systematically, but donors' levels deeper than 0.1 eV were 0.4 eV from measured ones on average, and anion vacancies' 0.6 eV; formation energies were 0.5 eV off for Schottky and Frenkel pairs, nearly all in halides, and a like calculation of neutral oxygen vacancies was 0.8 eV off."}}, "run_times": {"this_property": ["Our DFT code, r²SCAN single point (52 atoms, 18 k-points): 14 s on 16 vCPUs (AMD EPYC).", "Our DFT code, HSE06 single point with band energies (52 atoms, 8 k-points, bands at 2 k-points): 4.5 min on 32 vCPUs (AMD EPYC).", "Our DFT code, r²SCAN single point with band energies (52 atoms, 3×3×3 k-mesh, bands at 4 k-points): 19 s on 16 vCPUs (AMD EPYC).", "Our DFT code, r²SCAN DFPT Γ-point phonons, permittivity and Born charges with their ground state (52 atoms, 18 k-points, further k-points of its own for the field's response): 5.3 min on 16 vCPUs (AMD EPYC).", "pydefect, finite-size charge corrections, 17 runs: 1 to 2 s each on 4 vCPUs (Intel Xeon), summing to 33 s.", "Its runs, timed or not, include those on the perfect crystal, and any on an element, but not those behind its hull of competing phases."]}}